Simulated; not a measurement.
{"formula": "V4CrPt5", "space_group": "P4/mmm", "property": "orbital make-up of the electronic states", "method": {"name": "r²SCAN, with Löwdin's projections of the states", "program": "our DFT code", "known_error": "In our tests on 61 crystals, our DFT code and VASP agreed within 0.05 eV on a centre and 1 point on a share nine times in ten, but another choice of orbitals often changes a share by 10 to 60% of itself, and typically moves a centre by 0.1 eV, or by 0.3 for an early metal's d and 0.7 for a metal's p."}, "notes": ["Our DFT code projects the states on free atoms' orbitals, made orthogonal by Löwdin's method, and our own script averages over energy, so counts and shares are approximate.", "A shell's centre is the mean energy of the middle 80% of its filled states, over all its element's atoms, and its marks are the means around their 10% and 90% points. Its count includes its share of the bonds, so a formally empty shell has one too.", "Energies are from the Fermi level, and states are counted down to −12 eV, or −17 for V 3d and Cr 3d. A shell may have gaps between its marks, so its centre is a mean and needn't be a level. Weight in a distant band can pull a mark far out, and the centre too.", "Densities of states are of both spins, and are converged to about 5%, except beside narrow peaks and in dips. Those at the Fermi level are averaged over about 0.1 eV, so beside a steep edge they take in its tail.", "The rest of the states lies in shells that aren't named, such as most elements' outer s, or in no orbital, as between the atoms. Most metals' empty p shells aren't projected on, so their neighbours' counts and shares take in part of that weight.", "These states are calculated without spin–orbit coupling, which would split Pt 5d.", "The remaining notes are on the crystal's structure and ground state.", "r²SCAN puts the magnetic metals Cr, Fe and Co too low in energy beside many of their compounds, so one that has been made can seem unstable, most of all where that element is among its competing phases.", "r²SCAN can give a metal moments that are too large, or that the real one lacks, and can choose the wrong order."], "values": {"filled_shells": {"V 3d": {"electrons_per_atom": 3.9, "centre_eV": -1.91, "lower_mark_eV": -5.4, "upper_mark_eV": -0.4}, "Cr 3d": {"electrons_per_atom": 5.0, "centre_eV": -1.91, "lower_mark_eV": -4.9, "upper_mark_eV": -0.5}, "Pt 5d": {"electrons_per_atom": 8.9, "centre_eV": -4.27, "lower_mark_eV": -6.1, "upper_mark_eV": -2.0}}, "states_at_the_fermi_level_per_eV_per_atom": 0.61, "mean_states_per_eV_per_atom_in_ranges_from_the_fermi_level": {"−1.5 to 0 eV": 1.04, "−0.3 to 0 eV": 0.68, "0 to 0.3 eV": 0.72, "0 to 1.5 eV": 0.8}, "shares_at_the_fermi_level_percent": {"V 3d": 62, "Pt 5d": 19, "Cr 3d": 11, "the rest": 8}, "states_at_the_fermi_level_per_eV_per_atom_of_its_element": {"V 3d": 0.94, "Cr 3d": 0.68, "Pt 5d": 0.23}}, "structure": {"cell": {"a": 2.714, "c": 19.326}, "sites": [["V", "2g", 0, 0, 0.1998], ["V", "2g", 0, 0, 0.3999], ["Cr", "1a", 0, 0, 0], ["Pt", "1d", 0.5, 0.5, 0.5], ["Pt", "2h", 0.5, 0.5, 0.1022], ["Pt", "2h", 0.5, 0.5, 0.3003]], "relaxed_in": "r²SCAN", "starting_structure": "a calculated one from the Alexandria database"}, "ground_state": {"method": "r²SCAN", "program": "our DFT code", "energy_above_hull_meV_per_atom": 35, "magnetic_order": "antiferromagnetic"}, "notes_on_the_results": {"notes": ["Within 1.5 eV of the Fermi level the density of states, per eV and atom and averaged over about 0.1 eV, is highest (1.32) at the upper end of that range. Within 1.5 eV of the Fermi level it is lowest (0.49) at +0.85 eV."]}, "run_times": {"this_property": ["Our DFT code, r²SCAN single point with density of states (20 atoms, 9×9×9 k-mesh, 17×17×17 k-mesh for the density of states, spin-polarised): 3.1 min on 16 vCPUs (AMD EPYC)."]}}